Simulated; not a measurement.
{"formula": "InAlN2", "space_group": "I-42d", "property": "point defect", "of": {"defect": "N vacancy"}, "method": {"name": "DD-RSH-CAM supercell at one k-point, with the atoms held where r²SCAN left them after a search in PBEsol, and corrected for its size", "program": "VASP 6.6.1, with our DFT code for the band gap and the permittivities, and pydefect 0.10.1 for the correction", "known_error": "Seven anion vacancies' levels were 0.2 eV from measured ones on average."}, "notes": ["Charges from +3 to +1 were calculated, in a supercell of 80 atoms whose images lie 10.3 Å apart. There, at one mean-value k-point, away from Γ, VASP relaxed seven defect structures with PBEsol, and then, with r²SCAN, the best at each charge that the defect held. A relaxation stops, often at its first step in the second functional, once it is predicted to gain under 4 meV more in the first or 8 meV in the second, and that gain is counted. One that runs out of steps may have up to 50 meV left. The size correction (after Kumagai and Oba) uses a static permittivity of 10.1 to 10.4 by axis.", "The remaining notes are on the crystal's structure and ground state.", "The gap in r²SCAN is typically 20 to 30% too narrow, by our tests."], "caution": "Some of these results are doubtful; see the notes after them.", "structure": {"cell": {"a": 4.707, "c": 9.184}, "sites": [["In", "4a", 0, 0, 0], ["Al", "4b", 0, 0, 0.5], ["N", "8d", 0.2985, 0.25, 0.125]], "relaxed_in": "r²SCAN", "starting_structure": "a calculated one from the Alexandria database"}, "values": {"host_band_gap_eV": 2.9, "stable_charges": [3, 2, 1, 0], "further_charges_may_be_stable": true, "transition_levels": [{"charges": "+3/+2", "above_valence_band_eV": 0.74, "below_conduction_band_eV": 2.16}, {"charges": "+2/+1", "above_valence_band_eV": 0.87, "below_conduction_band_eV": 2.03}, {"charges": "+1/0", "above_valence_band_eV": 2.88, "below_conduction_band_eV": 0.03, "kind": "shallow donor"}]}, "ground_state": {"method": "r²SCAN", "program": "our DFT code", "energy_above_hull_meV_per_atom": 35, "magnetic_order": "none"}, "notes_on_the_results": {"notes": ["VASP then ran DD-RSH-CAM on three of the defect's structures and on the perfect cell, with the atoms held. Those are the states that were stable in r²SCAN or might become so, and the hybrid hasn't tested any other charge. The valence-band top is the perfect cell's highest level, moved by r²SCAN's step from its k-point to the true top, and the gap of 2.9 eV is DD-RSH-CAM's by our DFT code. DD-RSH-CAM's share of exact exchange falls from 100% at short range to 18% at long range, which is the inverse of the crystal's electronic permittivity, and is half way between at 0.3 Å.", "As the Fermi level rises through the gap, the defect's charge goes from +3 to +2, then +1, then 0. (+3/+2) lies 0.74 eV above the valence-band top and 2.16 eV below the conduction-band bottom. (+2/+1) lies 0.87 eV above the valence-band top and 2.03 eV below the conduction-band bottom. (+1/0) is shallow: no supercell had that charge, and a hydrogen-like model with a calculated band mass of 0.21 free-electron masses binds it by roughly 0.028 eV. No negative state was found to be stable in the gap.", "Counting from the valence-band top, the study from r²SCAN's energies, in HSE06's gap of 2.5 eV, has (+3/+2) at 0.41 eV; (+2/+1) at 0.59 eV; (+1/0) shallow, about 0.028 eV from the conduction-band bottom by a hydrogen-like model. That puts (+3/+2) 2.13 eV and (+2/+1) 1.95 eV below HSE06's conduction-band bottom.", "At a charge of +3, its 2 nearest Al (at first 1.90 Å away) move about 0.45 Å outwards, and its 2 nearest In (at first 2.16 Å away) move about 0.35 Å outwards. At a charge of +2, with one unpaired electron and 50% of the atoms' spin on two In and two N, its 2 nearest Al (at first 1.90 Å away) move about 0.35 Å outwards, and its 2 nearest In (at first 2.16 Å away) move about 0.05 Å outwards. At a charge of +1, its 2 nearest Al (at first 1.90 Å away) move about 0.25 Å outwards, and its 2 nearest In (at first 2.16 Å away) move about 0.1 Å inwards.", "No run was made at a charge of 0, so a deeper state there isn't ruled out. No run was made at a negative charge, since the search stops where PBEsol shows no level of the defect's own for more electrons, so such a state isn't ruled out. No search was made for a distortion that traps its electron on the host's atoms, and one so light is taken to stay free.", "A shallow level's depth isn't the hybrid's own, since the model takes its mass and permittivity from the study in r²SCAN. The charge +2 is stable by only 0.07 eV, which is within this method's error, so it may not be stable at all.", "The remaining notes are on the crystal's structure and ground state.", "Another structure of this formula, one from the Materials Project in space group Pna2_1, lies 22 meV per atom below the crystal."]}, "run_times": {"this_property": ["Our DFT code, r²SCAN DFPT permittivity and Born charges with their ground state (8 atoms, 128 k-points, further k-points of its own for the field's response): 26 s on 4 vCPUs (AMD EPYC).", "Our DFT code, RPA@r²SCAN dielectric matrix at one q-point with its ground state (8 atoms, 9 k-points, 913 empty bands, 150 eV screening cutoff): 19 s on 16 vCPUs (AMD EPYC).", "Our DFT code, DD-RSH-CAM single point (8 atoms, 5×5×5 k-mesh): 19 s on 16 vCPUs (AMD EPYC).", "Our DFT code, r²SCAN single point (8 atoms, 5×5×5 k-mesh): 5 s on 4 vCPUs (AMD EPYC).", "Our DFT code, HSE06 single point (8 atoms, 5×5×5 k-mesh): 16 s on 16 vCPUs (AMD EPYC).", "Our DFT code, r²SCAN single point with band energies (8 atoms, 6×6×6 k-mesh, bands at 4 k-points): 7 s on 4 vCPUs (AMD EPYC).", "Our DFT code, r²SCAN DFPT Γ-point phonons, permittivity and Born charges with their ground state (8 atoms, 128 k-points, further k-points of its own for the field's response): 21 s on 16 vCPUs (AMD EPYC).", "pydefect, finite-size charge corrections, 13 runs: 2 s each on 4 vCPUs, summing to 26 s.", "Its runs, timed or not, include those on the perfect crystal, and the semilocal search for the defect's structures."]}}